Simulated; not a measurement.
{"material": "amorphous Hf₀.₇Al₀.₃O₁.₈₅ on Si", "family": "amorphous insulators on silicon, germanium and other cubic channels", "design": {"channel": "Si", "host": "Hf", "guest": "Al", "share": 0.3, "nitrogen": 0}, "what": "one periodic stack of amorphous Hf₀.₇Al₀.₃O₁.₈₅ and Si(001), with two interfaces", "formula": "Al12Hf28O90Si88", "method": "A stack is periodic, with two abrupt interfaces on Si(001), and has no native oxide, interlayer, hydrogen or fixed charge. The insulator has just enough extra anions to take the electrons of the faces' cut bonds. The insulator was melted and quenched between the faces by the learned potential PET-MAD, with every mass set to 25 u, under restraints that keep the channel whole, its back bonds free of anions, the anions apart and the film unpolarised. Then r²SCAN relaxed it for up to about eight steps at one k-point, with the channel's inner planes held, and lined up the two sides by the potentials at their atoms. The insulator's edges are medians over 6 cells of the glass alone, which PET-MAD quenched and r²SCAN relaxed. They are from PBE0 with 1/ε∞ of exact exchange, in one snapshot of PET-MAD's zero-point and 300 K vibrations. The channel's edges are HSE06's at r²SCAN's lattice, with the valence edge raised as spin–orbit coupling raises r²SCAN's. The code is our DFT code, but for the channel's lattice and spin–orbit shift and the glass's ε∞, which are VASP's.", "check_against_measurements": {"summary": "This method failed its check, against internal photoemission from one group on 12 channels and photoemission from seven groups on silicon. Between channels, a change in the insulator's conduction edge over the channel's valence edge was 0.68 eV off (root mean square), where 0.5 was allowed and predicting no change gives 0.70. A change of insulator was 0.69 eV off for electrons, against 0.64, and 0.87 for holes, against 0.92. Without silica, both were about twice as far off as predicting no change. Against internal photoemission, the conduction edges of insulators other than silica lay 0.5 eV too low on silicon, on average, and 0.5 eV too high on germanium. Barriers for holes were 0.7 eV too high on average, and Al₂O₃'s and HfO₂'s on silicon 0.9 to 2.3 eV too high. Nine of the alloy channels weren't compared, SiGe among them. The channel's gap, which the barrier for electrons subtracts, is unchecked, as are the density, the permittivity and the bonds.", "properties": {}}, "caveats": ["The potential feels no long-range field, and it sets where the ions near the interface end up, and so the interface's dipole. Melting eight pairs again in r²SCAN moved their mean barriers by up to 0.7 eV, and the standard errors leave that out.", "A stack has a gap if r²SCAN gives it over 0.3 eV at its one k-point. The others are averaged in, and the mean is unsound if they are the majority.", "By our own rule, a cell is partly crystallised if its cations' strongest Bragg peak is over half a perfect crystal's. Glassy ones have 0.15 to 0.4 of it, and some lie between.", "The hybrid's gaps of these glasses can miss those of real films by about 2 eV either way. Silica's is 9.9 eV against a measured 8.9 (Afanas'ev and Stesmans, 2000)."], "against_photoemission": "This very pair wasn't compared. In the check's Al₂Hf₂O₇ on Si, the insulator's conduction edge over the channel's valence edge is 0.76 eV below one group's measured value, and the barrier for holes is 1.77 eV above one group's measured value. This design may miss by another amount.", "this_stack": {"electron_barrier_ev": 1.923, "hole_barrier_ev": 3.336, "r2scan_gap_at_one_k_point_ev": 0.63}, "mean_of_all_stacks": {"electron_barrier_ev": 1.523, "hole_barrier_ev": 3.738, "percent_with_a_gap": 100.0}, "partly_crystallised": false, "strongest_bragg_peak_of_the_cations": 0.199, "mean_atom_of_the_channel_faces": {"bonds_to_insulator_anions": 1.938, "bonds_to_insulator_cations": 0.0, "bonds_along_the_face": 0.0, "share_with_under_four_bonds": 0.062}, "largest_force_left_ev_angstrom": 0.125, "quench_ps": 13.8, "structure_from_learned_potential": {"lattice_angstrom": [[10.88, 0.0, 0.0], [0.0, 10.88, 0.0], [0.0, 0.0, 29.956]], "sites_fractional": [["Si", 0.9843, 0.9682, 0.4626], ["Si", 0.2734, 0.2741, 0.4379], ["Si", 0.003, 0.5211, 0.4539], ["Si", 0.2228, 0.7186, 0.4577], ["Si", 0.5225, 0.0067, 0.4536], ["Si", 0.7217, 0.2199, 0.4498], ["Si", 0.4826, 0.4651, 0.4505], ["Si", 0.7611, 0.7718, 0.4555], ["Si", 0.1109, 0.3781, 0.4077], ["Si", 0.3756, 0.11, 0.408], ["Si", 0.1242, 0.8688, 0.4127], ["Si", 0.3737, 0.6209, 0.4119], ["Si", 0.6216, 0.3636, 0.4043], ["Si", 0.8803, 0.1155, 0.4131], ["Si", 0.6248, 0.8715, 0.4065], ["Si", 0.8655, 0.6268, 0.4086], ["Si", 0.9945, 0.2435, 0.3643], ["Si", 0.2434, 0.9927, 0.3643], ["Si", 0.9974, 0.7499, 0.3642], ["Si", 0.2497, 0.5002, 0.3637], ["Si", 0.4938, 0.2431, 0.3611], ["Si", 0.753, 0.9991, 0.3636], ["Si", 0.4959, 0.7456, 0.3642], ["Si", 0.747, 0.4977, 0.3631], ["Si", 0.125, 0.125, 0.3178], ["Si", 0.375, 0.375, 0.3178], ["Si", 0.125, 0.625, 0.3178], ["Si", 0.375, 0.875, 0.3178], ["Si", 0.625, 0.125, 0.3178], ["Si", 0.875, 0.375, 0.3178], ["Si", 0.625, 0.625, 0.3178], ["Si", 0.875, 0.875, 0.3178], ["Si", 0.0, 0.0, 0.2724], ["Si", 0.25, 0.25, 0.2724], ["Si", 0.0, 0.5, 0.2724], ["Si", 0.25, 0.75, 0.2724], ["Si", 0.5, 0.0, 0.2724], ["Si", 0.75, 0.25, 0.2724], ["Si", 0.5, 0.5, 0.2724], ["Si", 0.75, 0.75, 0.2724], ["Si", 0.125, 0.375, 0.227], ["Si", 0.375, 0.125, 0.227], ["Si", 0.125, 0.875, 0.227], ["Si", 0.375, 0.625, 0.227], ["Si", 0.625, 0.375, 0.227], ["Si", 0.875, 0.125, 0.227], ["Si", 0.625, 0.875, 0.227], ["Si", 0.875, 0.625, 0.227], ["Si", 0.0, 0.25, 0.1816], ["Si", 0.25, 0.0, 0.1816], ["Si", 0.0, 0.75, 0.1816], ["Si", 0.25, 0.5, 0.1816], ["Si", 0.5, 0.25, 0.1816], ["Si", 0.75, 0.0, 0.1816], ["Si", 0.5, 0.75, 0.1816], ["Si", 0.75, 0.5, 0.1816], ["Si", 0.125, 0.125, 0.1362], ["Si", 0.375, 0.375, 0.1362], ["Si", 0.125, 0.625, 0.1362], ["Si", 0.375, 0.875, 0.1362], ["Si", 0.625, 0.125, 0.1362], ["Si", 0.875, 0.375, 0.1362], ["Si", 0.625, 0.625, 0.1362], ["Si", 0.875, 0.875, 0.1362], ["Si", 0.0019, 0.0024, 0.0928], ["Si", 0.2448, 0.2563, 0.0883], ["Si", 0.0052, 0.496, 0.089], ["Si", 0.2478, 0.7503, 0.0918], ["Si", 0.5037, 0.0027, 0.0905], ["Si", 0.7426, 0.2555, 0.0884], ["Si", 0.5043, 0.4992, 0.0877], ["Si", 0.7451, 0.749, 0.0908], ["Si", 0.1255, 0.3796, 0.0352], ["Si", 0.3819, 0.1356, 0.0472], ["Si", 0.1279, 0.881, 0.0479], ["Si", 0.3752, 0.6319, 0.0461], ["Si", 0.6254, 0.3795, 0.0352], ["Si", 0.8765, 0.1261, 0.0489], ["Si", 0.6251, 0.8757, 0.0435], ["Si", 0.8723, 0.6209, 0.0481], ["Si", 0.9763, 0.2499, 0.9955], ["Si", 0.2788, 0.9883, 0.006], ["Si", 0.9764, 0.7723, 0.0088], ["Si", 0.2758, 0.5085, 0.9922], ["Si", 0.4626, 0.2769, 0.9928], ["Si", 0.7788, 0.9803, 0.0036], ["Si", 0.475, 0.7754, 0.9996], ["Si", 0.7915, 0.482, 0.9933], ["O", 0.1151, 0.615, 0.4655], ["O", 0.4544, 0.4839, 0.8978], ["O", 0.5519, 0.496, 0.4963], ["Hf", 0.7539, 0.7323, 0.5703], ["O", 0.7183, 0.3482, 0.8102], ["O", 0.9311, 0.472, 0.4966], ["O", 0.8833, 0.4334, 0.7262], ["O", 0.14, 0.1763, 0.7777], ["Hf", 0.1393, 0.7086, 0.7772], ["O", 0.3496, 0.6534, 0.6313], ["O", 0.8112, 0.5062, 0.8576], ["O", 0.6827, 0.7384, 0.6392], ["Al", 0.8758, 0.5927, 0.9005], ["O", 0.1833, 0.7033, 0.8457], ["Hf", 0.7922, 0.4172, 0.5379], ["O", 0.0227, 0.9832, 0.515], ["O", 0.3676, 0.3134, 0.7578], ["O", 0.2699, 0.5978, 0.9428], ["O", 0.5116, 0.9051, 0.6617], ["O", 0.6804, 0.231, 0.8908], ["O", 0.6827, 0.9435, 0.7178], ["O", 0.0314, 0.524, 0.8962], ["O", 0.2654, 0.7624, 0.5062], ["O", 0.8088, 0.6548, 0.7276], ["O", 0.9675, 0.3595, 0.8008], ["Hf", 0.985, 0.2627, 0.7392], ["O", 0.1982, 0.3057, 0.6096], ["Hf", 0.2702, 0.7267, 0.5722], ["O", 0.6168, 0.1181, 0.7811], ["O", 0.2445, 0.3971, 0.8267], ["O", 0.6316, 0.9015, 0.5759], ["Hf", 0.0234, 0.5542, 0.7047], ["O", 0.513, 0.0358, 0.8674], ["O", 0.3737, 0.8827, 0.9871], ["O", 0.7093, 0.7431, 0.505], ["O", 0.9226, 0.3877, 0.5836], ["O", 0.4763, 0.939, 0.4975], ["Hf", 0.8166, 0.51, 0.7851], ["Hf", 0.3601, 0.0093, 0.638], ["O", 0.4791, 0.2076, 0.946], ["Al", 0.4001, 0.4197, 0.8512], ["O", 0.7671, 0.2882, 0.4937], ["O", 0.7177, 0.3494, 0.6607], ["Al", 0.6247, 0.0121, 0.8278], ["O", 0.6967, 0.2914, 0.5802], ["O", 0.5713, 0.5344, 0.6567], ["O", 0.4717, 0.1515, 0.624], ["Hf", 0.1208, 0.6926, 0.9106], ["O", 0.8802, 0.8749, 0.9882], ["Al", 0.2598, 0.4395, 0.767], ["O", 0.9265, 0.7432, 0.8859], ["O", 0.1566, 0.2259, 0.8748], ["Hf", 0.2842, 0.1852, 0.8186], ["O", 0.0534, 0.0924, 0.7048], ["Al", 0.525, 0.1781, 0.8925], ["O", 0.5941, 0.8753, 0.7962], ["O", 0.9752, 0.9991, 0.8845], ["Hf", 0.4729, 0.9222, 0.7411], ["Hf", 0.1886, 0.0177, 0.7397], ["O", 0.225, 0.0671, 0.9649], ["O", 0.5533, 0.2167, 0.7108], ["Hf", 0.0528, 0.3711, 0.8573], ["O", 0.3593, 0.0634, 0.7701], ["Hf", 0.0226, 0.9472, 0.5809], ["O", 0.6531, 0.4583, 0.7412], ["Hf", 0.0176, 0.5465, 0.5956], ["O", 0.7845, 0.5538, 0.946], ["Al", 0.5282, 0.5476, 0.5503], ["O", 0.1531, 0.895, 0.7898], ["O", 0.3696, 0.3659, 0.4621], ["Hf", 0.7453, 0.7985, 0.7623], ["Hf", 0.2926, 0.8557, 0.8463], ["O", 0.8718, 0.8703, 0.4629], ["Al", 0.8892, 0.8812, 0.856], ["O", 0.2938, 0.597, 0.7687], ["O", 0.4766, 0.6998, 0.554], ["O", 0.8554, 0.8837, 0.6021], ["O", 0.3731, 0.8177, 0.7855], ["O", 0.7371, 0.1047, 0.6569], ["Hf", 0.2873, 0.4581, 0.6214], ["O", 0.9026, 0.2807, 0.8818], ["O", 0.2786, 0.147, 0.6843], ["Hf", 0.553, 0.3195, 0.6271], ["O", 0.977, 0.2908, 0.6679], ["O", 0.0381, 0.6979, 0.9682], ["Hf", 0.4887, 0.6661, 0.7966], ["O", 0.1321, 0.5269, 0.6505], ["O", 0.5228, 0.731, 0.7284], ["O", 0.1085, 0.7864, 0.5902], ["O", 0.9952, 0.5957, 0.7821], ["O", 0.993, 0.1607, 0.9503], ["Hf", 0.8338, 0.1158, 0.9072], ["Al", 0.6936, 0.1143, 0.7226], ["Hf", 0.505, 0.7007, 0.6616], ["O", 0.3677, 0.3924, 0.9827], ["O", 0.6194, 0.1171, 0.4646], ["O", 0.9673, 0.1199, 0.6036], ["O", 0.2649, 0.037, 0.8572], ["Al", 0.4951, 0.8637, 0.5476], ["O", 0.1881, 0.8666, 0.9067], ["Al", 0.3914, 0.2473, 0.7041], ["O", 0.678, 0.6522, 0.7994], ["Hf", 0.8377, 0.2439, 0.6256], ["O", 0.0949, 0.7188, 0.7141], ["O", 0.5123, 0.7074, 0.9538], ["Hf", 0.6925, 0.9333, 0.6386], ["Hf", 0.74, 0.521, 0.6836], ["O", 0.8801, 0.8488, 0.799], ["O", 0.3689, 0.8951, 0.5839], ["O", 0.7411, 0.0519, 0.958], ["O", 0.1777, 0.0191, 0.6158], ["Hf", 0.1142, 0.1786, 0.6446], ["O", 0.7623, 0.9909, 0.8598], ["O", 0.6852, 0.5525, 0.5668], ["Hf", 0.138, 0.0602, 0.9089], ["O", 0.3144, 0.9208, 0.7009], ["O", 0.4464, 0.2641, 0.8472], ["Al", 0.7634, 0.3513, 0.8653], ["O", 0.3967, 0.3695, 0.6666], ["O", 0.4256, 0.7188, 0.8622], ["Al", 0.4269, 0.6306, 0.9144], ["O", 0.9105, 0.6535, 0.5601], ["O", 0.4822, 0.4799, 0.8054], ["O", 0.9014, 0.5669, 0.65], ["O", 0.8284, 0.1819, 0.74], ["O", 0.1974, 0.5517, 0.5681], ["O", 0.1346, 0.4126, 0.7314], ["O", 0.8777, 0.3596, 0.9815], ["Hf", 0.5708, 0.3225, 0.7737], ["O", 0.455, 0.4335, 0.5835]]}, "structure_after_r2scan": {"lattice_angstrom": [[10.88, 0.0, 0.0], [0.0, 10.88, 0.0], [0.0, 0.0, 29.956]], "sites_fractional": [["Si", 0.9864, 0.9734, 0.4599], ["Si", 0.2821, 0.2819, 0.4381], ["Si", 0.0025, 0.5247, 0.4553], ["Si", 0.2213, 0.7197, 0.4572], ["Si", 0.5257, 0.0093, 0.4548], ["Si", 0.7266, 0.2189, 0.4502], ["Si", 0.4917, 0.4648, 0.4533], ["Si", 0.7694, 0.7732, 0.4559], ["Si", 0.1119, 0.3791, 0.41], ["Si", 0.3767, 0.1112, 0.4092], ["Si", 0.1254, 0.8691, 0.4119], ["Si", 0.3778, 0.6204, 0.4145], ["Si", 0.6266, 0.3651, 0.4055], ["Si", 0.882, 0.1172, 0.4119], ["Si", 0.6266, 0.8715, 0.4084], ["Si", 0.8695, 0.6289, 0.4085], ["Si", 0.9974, 0.246, 0.3641], ["Si", 0.2451, 0.9946, 0.364], ["Si", 0.9986, 0.7512, 0.3634], ["Si", 0.2524, 0.5008, 0.3649], ["Si", 0.4961, 0.2455, 0.3619], ["Si", 0.7529, 0.9988, 0.3637], ["Si", 0.4973, 0.7461, 0.365], ["Si", 0.7492, 0.4997, 0.3631], ["Si", 0.125, 0.125, 0.3178], ["Si", 0.375, 0.375, 0.3178], ["Si", 0.125, 0.625, 0.3178], ["Si", 0.375, 0.875, 0.3178], ["Si", 0.625, 0.125, 0.3178], ["Si", 0.875, 0.375, 0.3178], ["Si", 0.625, 0.625, 0.3178], ["Si", 0.875, 0.875, 0.3178], ["Si", 0.0, 0.0, 0.2724], ["Si", 0.25, 0.25, 0.2724], ["Si", 0.0, 0.5, 0.2724], ["Si", 0.25, 0.75, 0.2724], ["Si", 0.5, 0.0, 0.2724], ["Si", 0.75, 0.25, 0.2724], ["Si", 0.5, 0.5, 0.2724], ["Si", 0.75, 0.75, 0.2724], ["Si", 0.125, 0.375, 0.227], ["Si", 0.375, 0.125, 0.227], ["Si", 0.125, 0.875, 0.227], ["Si", 0.375, 0.625, 0.227], ["Si", 0.625, 0.375, 0.227], ["Si", 0.875, 0.125, 0.227], ["Si", 0.625, 0.875, 0.227], ["Si", 0.875, 0.625, 0.227], ["Si", 0.0, 0.25, 0.1816], ["Si", 0.25, 0.0, 0.1816], ["Si", 0.0, 0.75, 0.1816], ["Si", 0.25, 0.5, 0.1816], ["Si", 0.5, 0.25, 0.1816], ["Si", 0.75, 0.0, 0.1816], ["Si", 0.5, 0.75, 0.1816], ["Si", 0.75, 0.5, 0.1816], ["Si", 0.125, 0.125, 0.1362], ["Si", 0.375, 0.375, 0.1362], ["Si", 0.125, 0.625, 0.1362], ["Si", 0.375, 0.875, 0.1362], ["Si", 0.625, 0.125, 0.1362], ["Si", 0.875, 0.375, 0.1362], ["Si", 0.625, 0.625, 0.1362], ["Si", 0.875, 0.875, 0.1362], ["Si", 0.0012, 0.0033, 0.0933], ["Si", 0.2462, 0.2569, 0.0881], ["Si", 0.0049, 0.4964, 0.0892], ["Si", 0.2473, 0.7507, 0.0923], ["Si", 0.5028, 0.0042, 0.0906], ["Si", 0.7421, 0.2562, 0.0884], ["Si", 0.5035, 0.4986, 0.0877], ["Si", 0.7453, 0.7493, 0.0911], ["Si", 0.1264, 0.3814, 0.0352], ["Si", 0.3833, 0.1377, 0.0462], ["Si", 0.128, 0.8827, 0.0488], ["Si", 0.3751, 0.6327, 0.0467], ["Si", 0.6238, 0.3794, 0.0344], ["Si", 0.8771, 0.1279, 0.0493], ["Si", 0.6254, 0.8777, 0.0442], ["Si", 0.8729, 0.6218, 0.0485], ["Si", 0.9758, 0.2543, 0.9968], ["Si", 0.2779, 0.9894, 0.0071], ["Si", 0.9779, 0.7742, 0.0103], ["Si", 0.2779, 0.5103, 0.9925], ["Si", 0.4627, 0.2771, 0.9901], ["Si", 0.7794, 0.9822, 0.0048], ["Si", 0.4749, 0.7771, 0.0015], ["Si", 0.7895, 0.4843, 0.9947], ["O", 0.1152, 0.6165, 0.4692], ["O", 0.4526, 0.4962, 0.8947], ["O", 0.5661, 0.4895, 0.4999], ["Hf", 0.7743, 0.7302, 0.5703], ["O", 0.6969, 0.3452, 0.8082], ["O", 0.9192, 0.4802, 0.4966], ["O", 0.8809, 0.4386, 0.7258], ["O", 0.1358, 0.183, 0.7778], ["Hf", 0.0934, 0.7379, 0.7826], ["O", 0.3551, 0.6744, 0.632], ["O", 0.8082, 0.4982, 0.8588], ["O", 0.6966, 0.7313, 0.6435], ["Al", 0.8725, 0.5903, 0.9007], ["O", 0.1816, 0.7125, 0.845], ["Hf", 0.7787, 0.4176, 0.5359], ["O", 0.0301, 0.0042, 0.5112], ["O", 0.3481, 0.339, 0.759], ["O", 0.2707, 0.6015, 0.9436], ["O", 0.5344, 0.9199, 0.6683], ["O", 0.68, 0.234, 0.8914], ["O", 0.7614, 0.9229, 0.7131], ["O", 0.0298, 0.5271, 0.8971], ["O", 0.2627, 0.7771, 0.5043], ["O", 0.8117, 0.6515, 0.7259], ["O", 0.9598, 0.3631, 0.8009], ["Hf", 0.9827, 0.2703, 0.7384], ["O", 0.1569, 0.359, 0.6109], ["Hf", 0.2727, 0.7452, 0.5696], ["O", 0.6099, 0.0725, 0.7624], ["O", 0.2307, 0.4193, 0.8266], ["O", 0.6432, 0.8894, 0.5802], ["Hf", 0.0208, 0.5735, 0.7077], ["O", 0.5231, 0.0575, 0.8557], ["O", 0.3728, 0.8836, 0.9883], ["O", 0.7239, 0.7361, 0.5059], ["O", 0.9064, 0.3833, 0.5819], ["O", 0.4867, 0.9458, 0.5006], ["Hf", 0.8127, 0.5054, 0.7849], ["Hf", 0.3625, 0.0253, 0.637], ["O", 0.4746, 0.2102, 0.9422], ["Al", 0.389, 0.4422, 0.8477], ["O", 0.7737, 0.2776, 0.4961], ["O", 0.7146, 0.3578, 0.662], ["Al", 0.6382, 0.0111, 0.8208], ["O", 0.679, 0.301, 0.5822], ["O", 0.5615, 0.5416, 0.6597], ["O", 0.467, 0.1683, 0.6265], ["Hf", 0.1204, 0.6965, 0.9112], ["O", 0.88, 0.8759, 0.9902], ["Al", 0.2317, 0.4584, 0.7664], ["O", 0.9228, 0.7431, 0.8885], ["O", 0.1546, 0.2332, 0.8738], ["Hf", 0.2816, 0.1949, 0.8181], ["O", 0.0524, 0.1052, 0.7019], ["Al", 0.5232, 0.1909, 0.8875], ["O", 0.6324, 0.8667, 0.793], ["O", 0.976, 0.9997, 0.8897], ["Hf", 0.4766, 0.9397, 0.7408], ["Hf", 0.1894, 0.033, 0.7371], ["O", 0.2232, 0.0688, 0.9659], ["O", 0.5337, 0.2652, 0.7111], ["Hf", 0.0471, 0.3766, 0.8572], ["O", 0.3577, 0.0839, 0.7676], ["Hf", 0.0314, 0.9727, 0.5769], ["O", 0.6498, 0.4869, 0.7414], ["Hf", 0.024, 0.5246, 0.5992], ["O", 0.7845, 0.5576, 0.9476], ["Al", 0.5317, 0.557, 0.5519], ["O", 0.1736, 0.9103, 0.7894], ["O", 0.3764, 0.3674, 0.466], ["Hf", 0.795, 0.7976, 0.7623], ["Hf", 0.2921, 0.8638, 0.8455], ["O", 0.8761, 0.8741, 0.4669], ["Al", 0.8952, 0.8841, 0.8602], ["O", 0.2108, 0.6139, 0.7558], ["O", 0.4733, 0.7059, 0.5511], ["O", 0.8711, 0.8908, 0.6005], ["O", 0.4021, 0.843, 0.7909], ["O", 0.7378, 0.1053, 0.6602], ["Hf", 0.2884, 0.493, 0.6234], ["O", 0.901, 0.277, 0.8796], ["O", 0.2699, 0.1628, 0.6843], ["Hf", 0.5443, 0.3378, 0.6322], ["O", 0.9604, 0.2948, 0.6674], ["O", 0.0439, 0.705, 0.9692], ["Hf", 0.5232, 0.6977, 0.8004], ["O", 0.1351, 0.5654, 0.6551], ["O", 0.5151, 0.7366, 0.7301], ["O", 0.1271, 0.8273, 0.5901], ["O", 0.97, 0.6025, 0.7887], ["O", 0.9925, 0.1684, 0.9509], ["Hf", 0.8341, 0.1191, 0.9083], ["Al", 0.7324, 0.0874, 0.7214], ["Hf", 0.5104, 0.7159, 0.6637], ["O", 0.369, 0.3947, 0.9811], ["O", 0.6218, 0.1199, 0.4652], ["O", 0.9656, 0.1325, 0.604], ["O", 0.2727, 0.0472, 0.8587], ["Al", 0.5083, 0.8672, 0.5496], ["O", 0.1877, 0.8727, 0.9064], ["Al", 0.3724, 0.2691, 0.7061], ["O", 0.7049, 0.6604, 0.8028], ["Hf", 0.8257, 0.2499, 0.6242], ["O", 0.0278, 0.7591, 0.7217], ["O", 0.5143, 0.7094, 0.9557], ["Hf", 0.7204, 0.9246, 0.6415], ["Hf", 0.74, 0.5331, 0.6807], ["O", 0.9255, 0.8499, 0.8043], ["O", 0.3853, 0.9049, 0.5867], ["O", 0.7418, 0.0518, 0.9585], ["O", 0.1899, 0.0579, 0.6094], ["Hf", 0.1102, 0.2027, 0.6429], ["O", 0.7702, 0.9952, 0.8566], ["O", 0.6875, 0.5613, 0.5706], ["Hf", 0.1409, 0.0663, 0.9094], ["O", 0.321, 0.9379, 0.6995], ["O", 0.4392, 0.2855, 0.8445], ["Al", 0.761, 0.3447, 0.8616], ["O", 0.3721, 0.3837, 0.666], ["O", 0.4316, 0.7345, 0.8646], ["Al", 0.4284, 0.6397, 0.9149], ["O", 0.9312, 0.6504, 0.5654], ["O", 0.4626, 0.5164, 0.8014], ["O", 0.9063, 0.5623, 0.6508], ["O", 0.8345, 0.1753, 0.7491], ["O", 0.1964, 0.5749, 0.5699], ["O", 0.1193, 0.4088, 0.7288], ["O", 0.8752, 0.3617, 0.983], ["Hf", 0.5519, 0.3617, 0.7683], ["O", 0.4502, 0.4515, 0.5859]]}, "definitions": "The barrier for holes is the channel's valence edge less the insulator's, and that for electrons is the insulator's conduction edge less the channel's. By our own rule, the glass's valence edge passes over one filled level for every 20 anions, which in oxides usually puts it 0.2 to 0.7 eV under the highest, and with nitrogen can put it further. Its conduction edge passes over up to as many empty levels that are spread over fewer than ten atoms.", "run_times": ["r²SCAN and HSE06 on the channel's crystal in our DFT code (8 atoms): 26 s on 16 vCPUs (Intel Xeon).", "melt, quench and vibrations of the glass with PET-MAD, 6 runs (114 atoms): 2,317 to 2,909 s each on 4 vCPUs (AMD EPYC).", "r²SCAN relaxation of the glass in our DFT code, 6 runs (114 atoms): 196 to 564 s each on 16 vCPUs (AMD EPYC, Intel Xeon).", "levels of the glass in our DFT code, once with HSE06 and twice with dielectric-dependent PBE0, 6 runs (114 atoms): 466 to 752 s each on 16 vCPUs (AMD EPYC).", "melt and quench of the insulator on the channel with PET-MAD, 10 runs (218 atoms): 1,031 to 1,303 s each on 16 vCPUs (AMD EPYC).", "r²SCAN relaxation of the stack in our DFT code, 10 runs (218 atoms): 141 to 292 s each on 16 vCPUs (AMD EPYC, Intel Xeon)."]}